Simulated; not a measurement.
{"formula": "Au2InSbSe4", "space_group": "P1", "property": "lattice thermal conductivity", "of": {"temperature_K": 600}, "method": {"name": "the phonons' Boltzmann equation with three-phonon, four-phonon and isotope scattering, and wave-like tunnelling between branches, on forces from r²SCAN+rVV10", "program": "The DFT code, phono3py 4.13 and FourPhonon 1.3, with our own scripts for the force constants", "known_error": "In our tests near 300 K, some in PBEsol, crystals that were too anharmonic for this method or had imaginary modes came out at 0.3 to 4 times the measured value."}, "notes": ["The crystal is taken as perfectly ordered, and any mixing of its elements on one kind of site, as in a solid solution, would usually lower the conductivity, and greatly if their masses differ widely.", "An element's sites are numbered in the order in which the structure lists them.", "Wavevectors q are in the reciprocal axes of the conventional cell.", "The values leave out spin–orbit coupling.", "The remaining notes are on the crystal's structure and ground state.", "Without spin–orbit coupling, a narrow gap in r²SCAN+rVV10 of a compound of Sb, Te, Hg or Tl can be too wide as well as too narrow."], "caution": "Some of these results are doubtful; see the notes after them.", "structure": {"cell": {"a": 5.567, "b": 6.774, "c": 6.872, "alpha": 109.42, "beta": 88.88, "gamma": 111.81}, "sites": [["Au", "1a", 0, 0, 0], ["Au", "1a", 0.0293, 0.4989, 0.5453], ["In", "1a", 0.7557, 0.4682, 0.0128], ["Sb", "1a", 0.5491, 0.9504, 0.2831], ["Se", "1a", 0.0586, 0.7584, 0.3662], ["Se", "1a", 0.4037, 0.2603, 0.2258], ["Se", "1a", 0.5537, 0.7077, 0.8815], ["Se", "1a", 0.9128, 0.2233, 0.7209]], "relaxed_in": "r²SCAN+rVV10", "starting_structure": "a calculated one from the Alexandria database"}, "values": {"conductivity_W_per_m_K": null}, "ground_state": {"method": "r²SCAN+rVV10", "program": "dft", "energy_above_hull_meV_per_atom": 125, "magnetic_order": "none"}, "notes_on_the_results": {"notes": ["The conductivity isn't settled, since in displacements as large as thermal motion's at 600 K the cubic forces are 31.6% of the harmonic ones, and we trust force constants of the lattice at rest only up to 30%. The fitted force constants give no imaginary phonon.", "Its phonons' widths are on average 11.6% of their frequencies, where we trust this perturbation theory only up to 8%. Without four-phonon scattering, whose calculated rates are unsure once they are so high, the mean width would be 7.6%. The solution itself came to 0.33 W/(m K), as a mean over directions. That and the figures below may be far off, and count as no values. In our tests, crystals that were too anharmonic mostly came out at 0.4 to 0.9 times their measured conductivities, but CuI at 4 times. The force constants were fitted to the forces in 296 randomly displaced supercells, with Born charges found by perturbation theory with r²SCAN.", "By direction, the solution came to 0.29 W/(m K) along a, 0.37 along b and 0.35 along c, and its principal values are 0.24, 0.29 and 0.47. The lowest lies 47° from the normal to a and b.", "The heat capacity is 1.46 MJ/(m³ K). In displacements as large as classical thermal motion's, the cubic forces are 32% of the harmonic ones. The strongest bonds set that figure, which says little of a loosely held atom. Over all the modes, most of which carry little heat, the phonons' widths are on average 11.6% of their frequencies, and would be 7.6% without four-phonon scattering. Four-phonon collisions make 22% of the scattering of those that carry the heat.", "Half of the heat is carried by phonons below 16 cm⁻¹, and nine tenths below 61, in a spectrum that reaches 244 and whose widest gap runs from 99 to 139. Half is carried by free paths of over 5.3 nm, in modes that hold 0.54% of the heat capacity. Half is carried by phonons that are faster than 1.3 km/s, and half by those that live longer than 4.1 ps. These medians follow whichever modes still carry the heat, so more scattering can raise them.", "By frequency, in steps of 10 cm⁻¹ from zero, the shares of the heat are 23, 38, 16, 6, 4, 4, 3, 2 and 1%, with 5% above 90. By branch, counted from the lowest at each wavevector, the first 6 carry 26, 29, 24, 3, 2 and 2%, and the other 18 together 14%.", "These are the 8 modes with the largest shares of the heat on this mesh of 1,287 wavevectors, each with its number of equivalent wavevectors, its frequency, speed and lifetime, and their joint share: branch 1 at q = (1/13, 0, 0), ×2, 3 cm⁻¹, 1.8 km/s, 30 ps, 2.9%; branch 3 at q = (0, 0, 1/9), ×2, 12 cm⁻¹, 2.5 km/s, 13 ps, 2.8%; branch 3 at q = (0, 1/11, 0), ×2, 11 cm⁻¹, 2.8 km/s, 12 ps, 2.7%; branch 1 at q = (1/13, −1/11, 0), ×2, 3 cm⁻¹, 1.6 km/s, 28 ps, 2.2%; branch 3 at q = (1/13, −1/11, 0), ×2, 13 cm⁻¹, 2.2 km/s, 13 ps, 2.0%; branch 3 at q = (1/13, 0, 0), ×2, 12 cm⁻¹, 2.4 km/s, 11 ps, 1.9%; branch 2 at q = (1/13, −1/11, 0), ×2, 8 cm⁻¹, 1.7 km/s, 22 ps, 1.9%; branch 3 at q = (1/13, 0, −1/9), ×2, 16 cm⁻¹, 2.6 km/s, 9.0 ps, 1.8%. The modes nearest Γ also stand for the longer waves that the mesh misses, so their shares, and those of the lowest frequencies, depend on the mesh. The four-phonon rates are sampled at random, so the lifetime and share of a mode that is scattered mostly that way can be far off.", "It would be 16% higher without four-phonon scattering, the same with one isotope of each element, and the same by relaxation times, which treat every collision as resisting the flow. Tunnelling between modes gives 50% of it, or 0.17 W/(m K), which is left out of the shares of the heat above. Our own correction for the longest sound waves, which phono3py's mesh samples poorly, gives 7% of the conductivity. In grains of 100 nm, whose walls scatter every phonon, it is 0.31 W/(m K), or 94% as much. That includes 0.17 W/(m K) of tunnelling, which was calculated again with the walls' scattering added to the modes' widths. Of the heat in those grains, tunnelling aside, half is carried below 18 cm⁻¹ and nine tenths below 63, and the lowest three branches carry 76%. With tunnelling, the conductivity within such a grain is 0.27 W/(m K) along a, 0.35 along b and 0.33 along c. Tunnelling isn't calculated again for the mean values without four-phonon scattering and with one isotope of each element, but is held at 0.17 W/(m K).", "By the fitted force constants, the lowest optical mode at Γ is 32 cm⁻¹, with 82% of its kinetic energy on Au (49% on Au1 and 34% on Au2) and 11% on Se; and the lowest mode of the waves that double the cell, at q = (0, 1/2, 1/2), is 11 cm⁻¹, with 53% of its kinetic energy on Au (36% on Au1 and 17% on Au2), 31% on Se (16% on Se2) and 10% on Sb. Under 40 cm⁻¹ the fit can be off by tens of cm⁻¹, and can hide a weak instability. A mode can be low because its atoms are heavy, so these shares needn't show which atom is held most loosely.", "At 600 K its phonons are strongly damped. Heat then also shifts their frequencies, which is left out, and can change the value by a third or more.", "In its harmonic spectrum, by frozen waves, a mode at Γ or on the zone's boundary is too soft, beside the calculation's noise, to be sure of its frequency or that it's real."]}, "run_times": {"this_property": ["Drawing of randomly displaced supercells: 1 s on 4 vCPUs (Intel Xeon).", "r²SCAN+rVV10 single point, 244 runs: from 6 s (32 atoms, 2×2×2 k-mesh) to 39 s (40 atoms, 16 k-points) on 16 vCPUs, summing to 56 min.", "r²SCAN+rVV10 single point, 56 runs: from 13 s (24 atoms, 2×2×2 k-mesh) to 54 s (32 atoms, 6 k-points) on 4 vCPUs, summing to 28 min.", "r²SCAN DFPT permittivity and Born charges with their ground state (8 atoms, 120 k-points, further k-points of its own for the field's response): 2.1 min on 16 vCPUs (Intel Xeon).", "phono3py and FourPhonon, phonon Boltzmann transport with three-phonon scattering and randomly sampled four-phonon processes, after a fit of force constants to given forces (8 atoms, 1,287 three-phonon q-points): 11 min on 16 vCPUs (AMD EPYC).", "Together these used 20 vCPU-hours."]}}